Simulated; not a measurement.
{"formula": "ScAuSn", "space_group": "F-43m", "property": "spin–orbit splittings at the band edges", "method": {"name": "r²SCAN with spin–orbit coupling", "program": "dft", "known_error": "In our tests on 11 semiconductors with no atom heavier than tellurium, r²SCAN's split-off energies were typically 5% under the measured ones (in Carrier and Wei, arXiv:cond-mat/0403409), while its gaps are usually too narrow, and its spin splittings have had only one test against measurement (Sakano et al., arXiv:1205.3005)."}, "notes": ["The bands, and so the gap, were made self-consistent with spin–orbit coupling, with no atom moved.", "Coordinates of k are in the reciprocal axes of the conventional cell.", "The remaining notes are on the crystal's structure and ground state.", "In an intermetallic compound, boride, carbide or silicide of a transition metal, the gap in r²SCAN can be too wide as well as too narrow.", "With spin–orbit coupling a gap in r²SCAN is usually too narrow, so it needn't be nearer the real one than the gap without."], "caution": "Some of these results are doubtful; see the notes after them.", "values": {"r²SCAN_gap_without_the_coupling_eV": 0.23, "r²SCAN_gap_with_the_coupling_eV": 0.09, "valence_top_at": "Γ", "conduction_bottom_at": "near k = (1, 0.01, 0.01)", "valence_split_off_energy_eV": 0.61, "valence_spin_splitting_meV": 0, "conduction_spin_splitting_meV": 9, "conduction_spin_splitting_coefficient_α_eV_Å": 0.3}, "structure": {"cell": {"a": 6.464}, "sites": [["Sc", "4a", 0, 0, 0], ["Au", "4c", 0.25, 0.25, 0.25], ["Sn", "4b", 0.5, 0.5, 0.5]], "relaxed_in": "r²SCAN", "starting_structure": "a measured one from the Crystallography Open Database"}, "ground_state": {"method": "r²SCAN", "program": "dft", "energy_above_hull_meV_per_atom": 0, "magnetic_order": "none"}, "notes_on_the_results": {"notes": ["r²SCAN's gap with the coupling, 0.09 eV, is well under HSE06's with spin–orbit coupling, 0.16, which can make the spin splittings many times too large.", "Without the coupling, the valence edge at Γ is a threefold level. With it, the edge there is fourfold, counting spins, and a twofold level lies 614 meV lower, which is the split-off energy.", "Without the coupling, the conduction edge isn't a threefold level that lies clear of the other bands, so it gets no split-off energy.", "Spins at the valence edge: the band's two branches lie within 1 meV of each other. At Γ the level is fourfold, or nearly, so no one Rashba coefficient describes it.", "Spins at the conduction edge: the band's two branches lie 8.6 meV apart. The edge lies 0.014 Å⁻¹ from X, where time reversal makes them meet, and 2.2 meV lower than the band there. Near X they part by 2αk, with a linear coefficient α of 0.30 eV Å across [1 0 0] and next to nothing along it. The spins turn the opposite way to k as k goes round the point, in Dresselhaus's pattern. Their component along any one axis makes up at most 50% of their squared length, with each direction of k weighted by its splitting squared. The points that are equivalent to it, or nearly, have other axes, and over them all the share is 33%."]}, "run_times": {"this_property": ["r²SCAN+SOC single point with band energies (3 atoms, 6×6×6 k-mesh, with a search for the band edges): 31 s on 4 vCPUs (Intel Xeon)."]}}